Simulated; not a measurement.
{"formula": "Rh2CrSi", "space_group": "Cmcm", "property": "electric field gradients and quadrupole couplings", "method": {"name": "r²SCAN", "program": "dft", "known_error": "In our tests on 74 crystals, none a known magnet or with a U, 83 quadrupole couplings lay typically 10% from the measured ones, but small ones can be far off, and in four salts with nearly degenerate d orbitals Fe's Mössbauer splittings were mostly 1.6 to 3 times too large."}, "notes": ["The gradients are for atoms at rest. Vzz is the tensor's principal value of largest size. A coupling is the size of eQVzz/h, for the isotope's tabulated quadrupole moment Q (Stone, IAEA, INDC(NDS)-0833, 2021).", "The gradients are those of the magnetic state, whose order, uneven filling of the orbitals or slight distortion can give a site a gradient or an asymmetry that the structure's symmetry forbids. Where it makes a site's atoms differ, the largest is given. An NQR line leaves out the hyperfine field of that order, which would split it.", "The remaining notes are on the crystal's structure and ground state.", "r²SCAN puts the magnetic metals Cr, Fe and Co too low in energy beside many of their compounds, so one that has been made can seem unstable, most of all where that element is among its competing phases.", "r²SCAN can give a metal moments that are too large, or that the real one lacks, and can choose the wrong order."], "caution": "Some of these results are doubtful; see the notes after them.", "values": {"sites": {"Rh": {"Vzz_1e21_V_per_m2": 1.28, "asymmetry": 0.42}, "Cr": {"Vzz_1e21_V_per_m2": 1.06, "asymmetry": 0.84, "Vzz_axis": "at 59° to its shortest bond (to Rh)", "isotope": "53Cr", "quadrupole_coupling_size_MHz": 3.84, "highest_NQR_line_MHz": 2.14}, "Si": {"Vzz_1e21_V_per_m2": 3.46, "asymmetry": 0.57}}}, "structure": {"cell": {"a": 2.853, "b": 10.57, "c": 7.092}, "sites": [["Rh", "8f", 0, 0.1311, 0.0446], ["Cr", "4c", 0, 0.4706, 0.25], ["Si", "4c", 0, 0.7552, 0.25]], "relaxed_in": "r²SCAN", "starting_structure": "a calculated one from the Alexandria database"}, "ground_state": {"method": "r²SCAN", "program": "dft", "energy_above_hull_meV_per_atom": 11, "magnetic_order": "antiferromagnetic"}, "notes_on_the_results": {"notes": ["By Löwdin's projections, Cr's d orbitals hold 4.90 electrons, and dxy + dx²−y² − (dxz + dyz)/2 − dz² is 0.00, with z along the axis of Vzz. These counts move charge from anions to cations, so they compare only between sites with like neighbours, and to about 0.03 electron. A positive imbalance makes Vzz more positive, but uneven p orbitals, which aren't counted, often outweigh it.", "At Rh and Si, a coarser mesh of k-points may change the gradient by up to a quarter, or by 0.04 × 10²¹ V/m² where it is small.", "Where the asymmetry is near 1, Vzz's sign and axis say little.", "The remaining notes are on the crystal's structure and ground state.", "The crystal lies 11 meV per atom above another structure of this formula, one built by analogy with a form of Rh₂CrSn, in space group I4/mmm.", "In its magnetic order, a distortion strains the crystal by up to 0.3% and shifts atoms by up to 0.01 Å, which is averaged out in the structure that is given."]}, "run_times": {"this_property": ["r²SCAN single point with electric field gradients, 2 runs (16 atoms, spin-polarised): 1.8 min (420 k-points) and 2.9 min (924 k-points) on 16 vCPUs (Intel Xeon).", "r²SCAN single point (16 atoms, 420 k-points, spin-polarised): 2.1 min on 16 vCPUs (Intel Xeon).", "Together these used 1.8 vCPU-hours."]}}